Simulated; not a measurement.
{"formula": "LaAgOTe", "space_group": "P4/nmm", "property": "point defect", "of": {"defect": "Te vacancy"}, "method": {"name": "DD-RSH-CAM supercell at one k-point, with the atoms held where r²SCAN left them after a search in PBEsol, and corrected for its size", "program": "VASP 6.6.1, with our DFT code for the band gap and the permittivities, and pydefect 0.10.1 for the correction", "known_error": "Seven anion vacancies' levels were 0.2 eV from measured ones on average."}, "notes": ["Charges from +2 to −4 were calculated, in a supercell of 48 atoms whose images lie 9.5 Å apart. There, at one mean-value k-point, away from Γ, VASP relaxed 21 defect structures with PBEsol, and then, with r²SCAN, the best at each charge that the defect held. A relaxation stops, often at its first step in the second functional, once it is predicted to gain under 4 meV more in the first or 8 meV in the second, and that gain is counted. One that runs out of steps may have up to 50 meV left. The size correction (after Kumagai and Oba) uses a static permittivity of 17 to 21 by axis.", "VASP then ran DD-RSH-CAM on seven of the defect's structures and on the perfect cell, with the atoms held. Those are the states that were stable in r²SCAN or might become so, and the hybrid hasn't tested any other charge. The valence-band top is the perfect cell's highest level, moved by r²SCAN's step from its k-point to the true top, and the gap of 2.7 eV is DD-RSH-CAM's by our DFT code. These values leave out spin–orbit coupling, which narrows the ground state's gap by 0.23 eV. DD-RSH-CAM's share of exact exchange falls from 100% at short range to 13% at long range, which is the inverse of the crystal's electronic permittivity, and is half way between at 0.4 Å.", "In our tests on nine oxides of Zn, Cd or main-group metals, DD-RSH-CAM's gap was always wider than the measured one, by 0.7 eV on average. So this gap may be too wide, and levels may lie nearer one edge or both than is given.", "The remaining notes are on the crystal's structure and ground state.", "r²SCAN puts Cu's and Ag's filled d levels too high, so such a compound's gap is typically 0.6 to 1.1 eV too narrow, and can close.", "With spin–orbit coupling a gap in r²SCAN is usually too narrow, so it needn't be nearer the real one than the gap without."], "caution": "Some of these results are doubtful; see the notes after them.", "structure": {"origin_choice": 2, "cell": {"a": 4.236, "c": 9.983}, "sites": [["Ag", "2a", 0.75, 0.25, 0], ["La", "2c", 0.25, 0.25, 0.3838], ["O", "2b", 0.75, 0.25, 0.5], ["Te", "2c", 0.25, 0.25, 0.802]], "relaxed_in": "r²SCAN", "starting_structure": "a calculated one, made by putting other elements into a structure from the Materials Project or the Crystallography Open Database and relaxing it with the learned potential PET-OMat"}, "values": {"host_band_gap_eV": 2.7, "stable_charges": null, "transition_levels": [{"charges": "+2/0", "above_valence_band_eV": 0.72, "below_conduction_band_eV": 1.97}, {"charges": "0/-1", "above_valence_band_eV": 2.02, "below_conduction_band_eV": 0.68}]}, "ground_state": {"method": "r²SCAN", "program": "our DFT code", "energy_above_hull_meV_per_atom": 0, "magnetic_order": "none"}, "notes_on_the_results": {"notes": ["The study in r²SCAN has these doubts. The closed shell at a charge of −2 came out unstable beside a stable open one, from whose structure it wasn't started. So a lower form or spin of it may have been missed, and its energy and levels aren't settled. A charge more negative than −2 would be unusual for this defect, and isn't counted. Whether a charge more negative than −2 is stable isn't known, since that turns on an energy that this method can't give. The hybrid ran only on its structures, so a level beside a charge of −2 and −3 isn't settled here either.", "As the Fermi level rises through the gap, the defect's charge seems to go from +2 to 0, then −1, then −4. (+2/0) lies 0.72 eV above the valence-band top and 1.97 eV below the conduction-band bottom. It takes more than one electron at once, but there the charge +1 lies 0.03 eV higher, so near that a negative U isn't shown. (0/−1) lies 2.02 eV above the valence-band top and 0.68 eV below the conduction-band bottom. (−1/−4) isn't settled, and came out 2.28 eV above the valence-band top and 0.42 eV below the conduction-band bottom. It takes more than one electron at once (negative U), and there the charge −2 lies 0.31 eV higher and −3 lies 0.06 eV higher.", "Counting from the valence-band top, the study from r²SCAN's energies, in HSE06's gap of 2.4 eV, has (+2/0) at 0.40 eV; (0/−1) at 1.77 eV; (−1/−3) at 1.91 eV; (−3/−4) at 1.93 eV. That puts (+2/0) 1.99 eV, (0/−1) 0.63 eV, (−1/−3) 0.48 eV and (−3/−4) 0.47 eV below HSE06's conduction-band bottom. Not all of that study's levels are settled.", "At a charge of +2, its 4 nearest Ag (at first 2.90 Å away) move about 0.2 Å outwards, and its 4 nearest La (at first 3.52 Å away) move about 0.1 Å outwards. At a charge of 0, one Ag atom nearby moves 1.2 Å towards the site, and then has 3 Ag at 2.78 Å, 1 Te at 2.84 Å and 2 La at 3.66 Å, while one other Ag atom moves 1.2 Å towards the site. At a charge of −1, with one unpaired electron and 61% of the atoms' spin on four Ag and two Te, one Ag atom nearby moves 1.5 Å towards the site, and then has 3 Ag at 2.71 to 2.76 Å, 1 Te at 2.84 Å and 2 La at 3.46 Å, while one other Ag atom moves 1.4 Å towards the site. At a charge of −4, one Ag atom nearby moves 2.9 Å, into the empty site, and then has 5 Ag at 2.67 to 2.81 Å and 3 La at 3.37 to 3.66 Å, while 4 other Ag atoms move 1.5 to 2.7 Å.", "Much of the conduction-band bottom lies on La, whose 4f levels r²SCAN misplaces, so the defect's levels are less sure than usual. At a charge of −4 the defect has more electrons than its kind usually holds. The extra electrons may be trapped on the host's atoms beside it, and no run shows whether they would be lower if trapped far away.", "At a charge of −4 it has in effect become Ag on Te's site beside a vacancy of Ag. No barrier to that change was calculated, so a plain vacancy may persist, with other levels. Only the nearest neighbours are listed, so longer bonds may be left out.", "In r²SCAN another spin lay about as low at a charge of −4. The hybrid wasn't run with that spin, so such a charge may be more stable than it seems here."]}, "run_times": {"this_property": ["Our DFT code, r²SCAN DFPT permittivity and Born charges with their ground state (8 atoms, 100 k-points, further k-points of its own for the field's response): 22 s on 16 vCPUs (AMD EPYC).", "Our DFT code, RPA@r²SCAN dielectric matrix at one q-point with its ground state (8 atoms, 4 k-points, 747 empty bands, 150 eV screening cutoff): 24 s on 16 vCPUs (Intel Xeon).", "Our DFT code, DD-RSH-CAM single point (8 atoms, 64 k-points): 52 s on 16 vCPUs (Intel Xeon).", "Our DFT code, DD-RSH-CAM's screened stand-in single point with band energies (8 atoms, 64 k-points, bands at 2 k-points): 88 s on 16 vCPUs (Intel Xeon).", "Our DFT code, r²SCAN single point (8 atoms, 64 k-points): 4 s on 4 vCPUs (AMD EPYC).", "Our DFT code, HSE06 single point with band energies (8 atoms, 64 k-points, bands at 2 k-points): 66 s on 16 vCPUs (Intel Xeon).", "Our DFT code, r²SCAN single point with band energies (8 atoms, 147 k-points, bands at 4 k-points): 6 s on 4 vCPUs (AMD EPYC).", "Our DFT code, r²SCAN DFPT Γ-point phonons, permittivity and Born charges with their ground state (8 atoms, 100 k-points, further k-points of its own for the field's response): 32 s on 16 vCPUs (AMD EPYC).", "pydefect, finite-size charge corrections, 31 runs: 2 to 4 s each on 4 vCPUs, summing to 73 s.", "Its runs, timed or not, include those on the perfect crystal, and the semilocal search for the defect's structures."]}}